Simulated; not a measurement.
{"formula": "C17H13N3OS", "space_group": "P2_1/m", "property": "orbital make-up of the electronic states", "method": {"name": "r²SCAN+rVV10, with Löwdin's projections of the states", "program": "our DFT code", "known_error": "In our tests on 61 crystals, our DFT code and VASP agreed within 0.05 eV on a centre and 1 point on a share nine times in ten, but another choice of orbitals often changes a share by 10 to 60% of itself, and typically moves a centre by 0.1 eV, or by 0.3 for an early metal's d and 0.7 for a metal's p."}, "notes": ["Our DFT code projects the states on free atoms' orbitals, made orthogonal by Löwdin's method, and our own script averages over energy, so counts and shares are approximate.", "A shell's centre is the mean energy of the middle 80% of its filled states, over all its element's atoms, and its marks are the means around their 10% and 90% points. Its count includes its share of the bonds, so a formally empty shell has one too.", "What a shell has below the lowest energy that is counted, as in the 2s bands of N, O and F, is left out, so its count can be short.", "Energies are from the valence-band top, and states are counted down to −12 eV. A shell may have gaps between its marks, so its centre is a mean and needn't be a level. Weight in a distant band can pull a mark far out, and the centre too.", "The shares of the highest filled and the lowest empty state are means over any states that are degenerate with them. Those within 0.3 eV can differ, since a flatter band nearby can outweigh that state.", "The rest of the states lies in shells that aren't named, such as most elements' outer s, or in no orbital, as between the atoms.", "The remaining notes are on the crystal's structure and ground state.", "In a crystal of molecules, the gap in r²SCAN+rVV10 was typically 35 to 45% narrower than by G₀W₀ in our tests."], "structure": {"cell": {"a": 10.217, "b": 6.697, "c": 10.496, "beta": 102.38}, "sites": [["C", "2e", 0.0102, 0.25, 0.0379], ["C", "2e", 0.015, 0.25, 0.1716], ["C", "2e", 0.1302, 0.25, 0.993], ["C", "2e", 0.1396, 0.25, 0.2566], ["C", "2e", 0.2545, 0.25, 0.0783], ["C", "2e", 0.258, 0.25, 0.2111], ["C", "2e", 0.5258, 0.25, 0.8344], ["C", "2e", 0.6611, 0.25, 0.8266], ["C", "2e", 0.6964, 0.25, 0.4888], ["C", "2e", 0.7002, 0.25, 0.7084], ["C", "2e", 0.7608, 0.25, 0.9485], ["C", "2e", 0.835, 0.25, 0.6998], ["C", "2e", 0.8414, 0.25, 0.5644], ["C", "2e", 0.9309, 0.25, 0.814], ["C", "2e", 0.9471, 0.25, 0.508], ["C", "4f", 0.3412, 0.5622, 0.5909], ["H", "2e", 0.0494, 0.25, 0.5636], ["H", "2e", 0.1436, 0.25, 0.3606], ["H", "2e", 0.3447, 0.25, 0.0401], ["H", "2e", 0.3539, 0.25, 0.2798], ["H", "2e", 0.6378, 0.25, 0.0595], ["H", "2e", 0.9325, 0.25, 0.4029], ["H", "2e", 0.9221, 0.25, 0.2044], ["H", "4f", 0.2868, 0.5559, 0.6697], ["H", "4f", 0.3169, 0.0707, 0.5303], ["H", "4f", 0.4483, 0.5602, 0.6338], ["O", "2e", 0.6164, 0.25, 0.5925], ["N", "2e", 0.4148, 0.25, 0.8446], ["N", "2e", 0.7383, 0.25, 0.0642], ["N", "2e", 0.8968, 0.25, 0.9342], ["S", "2e", 0.1006, 0.25, 0.8235]], "relaxed_in": "r²SCAN+rVV10", "starting_structure": "a measured one from the Crystallography Open Database"}, "values": {"filled_shells": {"C 2p": {"electrons_per_atom": 2.6, "centre_eV": -5.76, "lower_mark_eV": -9.5, "upper_mark_eV": -2.2}, "H 1s": {"electrons_per_atom": 0.6, "centre_eV": -6.17, "lower_mark_eV": -9.3, "upper_mark_eV": -4.1}, "O 2p": {"electrons_per_atom": 4.0, "centre_eV": -5.7, "lower_mark_eV": -9.2, "upper_mark_eV": -2.5}, "N 2p": {"electrons_per_atom": 3.4, "centre_eV": -4.69, "lower_mark_eV": -8.6, "upper_mark_eV": -1.6}, "S 3p": {"electrons_per_atom": 3.7, "centre_eV": -4.77, "lower_mark_eV": -8.2, "upper_mark_eV": -1.7}}, "shares_within_0.3_eV_of_the_valence_band_top_percent": {"C 2p": 64, "N 2p": 23, "S 3p": 10, "O 2p": 1, "the rest": 1}, "shares_within_0.3_eV_of_the_conduction_band_bottom_percent": {"C 2p": 70, "N 2p": 12, "S 3p": 10, "O 2p": 3, "the rest": 5}, "shares_of_the_highest_filled_state_percent": {"C 2p": 64, "N 2p": 22, "S 3p": 11, "O 2p": 1, "the rest": 1}, "shares_of_the_lowest_empty_state_percent": {"C 2p": 70, "N 2p": 11, "S 3p": 11, "O 2p": 4, "the rest": 4}}, "ground_state": {"method": "r²SCAN+rVV10", "program": "our DFT code", "energy_above_hull_meV_per_atom": 250, "magnetic_order": "none"}, "run_times": {"this_property": ["Our DFT code, r²SCAN+rVV10 single point with density of states (70 atoms, 36 k-points, 324-point k-mesh for the density of states): 3.3 min on 16 vCPUs (Intel Xeon)."]}}